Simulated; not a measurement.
{"material": "amorphous Si₅₉B₃₂Al₉ oxynitride with 6% N", "nominal_atomic_percent": {"Al": 3.28, "B": 11.67, "N": 3.81, "O": 59.73, "Si": 21.51}, "how_its_cells_were_made": "The learned potential PET-MAD-S 1.6 cooled 6 melts of about 99 atoms (starting temperature 4100 to 4500 K) at 110 to 120 K/ps, with its pressure corrected to DFT's, to 45% of their starting temperature, and then to 300 K in a few ps. VASP, in r²SCAN+rVV10 without spin, then relaxed each glass's atoms and volume at 0 K. Springs kept the hot anions from pairing. So fast a quench leaves more disorder than a real glass has, and the composition may really crystallise or unmix.", "caution": "Some of these results are doubtful; see the notes after them.", "cell": "Number 5 of 6. One cell's values scatter about the glass's.", "atoms_in_the_cell": {"Al": 3, "B": 11, "N": 4, "O": 59, "Si": 22}, "structure": {"method": "A learned potential's quench, last relaxed in r²SCAN+rVV10 by our DFT code.", "cubic_cell_side_angstrom": 11.152, "positions_angstrom": {"Al": [[6.12, 6.63, 10.4], [0.41, 0.05, 6.92], [7.49, 9.44, 2.58]], "B": [[6.68, 5.59, 7.65], [9.84, 0.91, 5.66], [7.57, 4.69, 4.07], [2.74, 1.69, 6.16], [4.84, 10.41, 2.22], [9.08, 1.71, 7.87], [5.78, 2.16, 0.02], [8.01, 2.67, 1.16], [5.68, 9.27, 0.25], [5.53, 4.89, 5.57], [7.26, 5.89, 1.73]], "N": [[10.05, 1.33, 7.09], [7.27, 5.25, 2.83], [5.3, 8.37, 10.44], [6.79, 6.59, 8.7]], "O": [[8.97, 1.46, 4.78], [9.56, 4.66, 9.26], [10.98, 9.07, 3.82], [8.48, 8.34, 9.94], [4.91, 10.21, 0.89], [1.62, 11.12, 3.7], [11.06, 6.76, 2.67], [7.09, 9.36, 0.77], [10.29, 4.89, 6.69], [8.01, 1.95, 8.55], [1.33, 2.45, 0.6], [3.4, 1.51, 4.95], [0.45, 8.8, 10.38], [2.79, 9.26, 9.29], [5.56, 5.41, 6.86], [6.61, 4.32, 4.99], [10.69, 11.06, 5.39], [7.64, 8.98, 7.58], [1.49, 4.58, 2.26], [3.72, 6.89, 8.77], [9.79, 6.9, 4.91], [9.63, 10.13, 0.38], [8.71, 2.32, 2.27], [1.97, 4.88, 8.16], [7.78, 11.06, 2.98], [5.8, 1.53, 9.94], [0.66, 0.22, 10.51], [1.94, 0.74, 6.64], [6.33, 0.11, 7.7], [4.94, 9.05, 7.83], [7.73, 10.88, 9.9], [0.79, 9.93, 1.6], [4.69, 2.87, 0.38], [7.8, 4.86, 7.35], [8.5, 3.63, 0.29], [1.6, 2.36, 9.09], [6.85, 2.03, 0.86], [0.49, 9.89, 7.99], [3.65, 9.98, 4.85], [1.2, 7.37, 8.32], [5.12, 5.32, 10.76], [9.34, 6.96, 7.92], [2.98, 2.86, 6.83], [6.16, 9.6, 5.58], [10.36, 0.4, 2.78], [8.88, 4.47, 4.46], [0.38, 4.94, 4.51], [4.09, 0.21, 2.76], [10.37, 2.34, 10.16], [2.39, 6.51, 3.75], [2.63, 4.6, 11.1], [11.07, 4.59, 0.19], [5.6, 9.47, 3.06], [8.66, 8.24, 2.9], [4.34, 5.04, 4.89], [2.74, 6.66, 6.32], [4.63, 7.57, 4.67], [7.22, 6.58, 0.64], [3.98, 3.55, 9.13]], "Si": [[0.31, 10.42, 3.09], [3.49, 6.41, 4.92], [9.86, 3.83, 10.59], [4.97, 9.11, 4.62], [8.3, 9.67, 10.77], [9.27, 5.34, 7.84], [2.6, 3.39, 8.31], [10.08, 7.75, 3.55], [8.92, 1.01, 3.2], [1.04, 5.74, 3.27], [10.08, 5.29, 5.13], [8.04, 7.71, 8.51], [6.9, 0.81, 9.04], [6.26, 9.71, 7.2], [1.35, 4.07, 0.76], [4.11, 4.12, 10.64], [0.75, 1.81, 10.37], [1.22, 8.86, 8.95], [2.42, 6.4, 7.88], [3.14, 0.18, 4.1], [0.11, 10.07, 0.16], [4.16, 8.42, 9.13]]}}, "density": {"method": "The volume that VASP's r²SCAN+rVV10 gave after the learned potential's quench.", "known_error": "It was 4% from the measured density (root mean square) in 45 oxide glasses and dense films.", "g_per_cm3": 2.18}, "thermal_conductivity": {"method": "Calculated by the harmonic theory of Allen and Feldman, in r²SCAN+rVV10 without spin, by our plane-wave PAW DFT code. That relaxed the cell's atoms again at its volume, to 0.003 eV/Å, and found its force constants by perturbation theory, at 500 eV and Γ. They were interpolated to 4×4×4 wavevectors, with the long-ranged forces of the Born charges. A mode's diffusivity sums its couplings to the others by the heat flux, and we gave that sum's delta function a Gaussian's standard deviation of 1.7 meV, which is four spacings of the lower half of the modes. The modes have Bose–Einstein statistics, and the structure is frozen at every temperature. Anharmonicity, the long free paths of sound waves, any electrons' heat and a film's interfaces are left out.", "known_error": "It usually reads low, and it failed its check on films. For about 55 bulk oxide glasses at room temperature, it gave a median 0.8 of the measured value, and 0.65 to 1.1 for eight in ten. About a quarter of those were measured as diffusivities, which we multiplied by our own heat capacities. For 19 oxide and nitride films the median was 0.8 too, but that range was 0.5 to 1.6, and it predicted the changes between one laboratory's films no better than assuming none. In–Zn and In–Ga–Zn oxides read 0.45 to 0.75, and no oxide of Hf or Zr could be checked. Other temperatures are nearly unchecked, and the cold values can be much lower still, as Si₃N₄'s was at 100 K.", "at_300_k_w_per_m_k": 0.807, "along_x_y_and_z_at_300_k_w_per_m_k": [0.82, 0.659, 0.942], "by_temperature_w_per_m_k": {"100 K": 0.395, "150 K": 0.548, "200 K": 0.66, "250 K": 0.743, "300 K": 0.807, "400 K": 0.897, "500 K": 0.954, "600 K": 0.993}}, "dielectric_response": {"method": "Perturbation theory in r²SCAN+rVV10 by our DFT code, on a shifted 2×2×2 mesh, with the ions' part from the harmonic modes at Γ. One soft mode can dominate that part in a cell.", "known_error": "These weren't themselves checked against measurements. In 356 oxide cells both constants were a median 2% above those of a method in VASP, whose static constant erred by about 25% against measured oxides. That one was 1.6 to 1.8 times too high for five of nine films with much La or Zr, and only 0.4 to 0.6 of the four highest measured constants, those of Nb₂O₅, SrTa₂O₆, LaLuO₃ and a bismuth borate.", "electronic_dielectric_constant": 2.25, "static_dielectric_constant": 4.01, "mean_born_charges_e": {"Al": 2.69, "B": 2.11, "N": -1.85, "O": -1.61, "Si": 3.22}}, "notes_on_the_results": {"caution": ["In this cell, as last relaxed in r²SCAN+rVV10 by our DFT code, boron has only two neighbours within 2 Å at 2 of 11 sites. The learned potential's fast quench often leaves such atoms, which a real glass needn't have. In r²SCAN+rVV10, cells with them typically have a harmonic mode at 1,800 to 2,100 cm⁻¹, which cells without them lack."]}, "run_times": ["r²SCAN+rVV10 relaxation, perturbation theory with a field and Allen–Feldman sums in our DFT code (99 atoms): 418 s on 16 vCPUs (AMD EPYC)."]}